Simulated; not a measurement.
{"formula": "KMgF3", "space_group": "Pm-3m", "property": "relaxed structure and ground state", "method": {"name": "r²SCANh", "program": "dft", "in_general": "The crystal is relaxed with density functional theory in a plane-wave PAW code, using r²SCANh, a hybrid of r²SCAN with a tenth of exact exchange, with spin. DFT starts from a learned potential's guess (PET-MAD or PET-OMat) where that lies near the starting structure, and from the starting structure too where the guess goes far. A few collinear magnetic orders are tried wherever a moment survives, and the relaxation keeps the starting symmetry unless such an order lowers it. All this is at 0 K, for perfectly ordered crystals, without zero-point energy, spin–orbit coupling, a Hubbard U or long-range dispersion forces. Here r²SCAN relaxes each crystal first and searches its magnetic orders. r²SCANh then relaxes it again on a coarser k-mesh, and its energy is corrected to the usual mesh by the change that r²SCAN shows between the two. That leaves an error of about 2 meV per atom in an insulator, and up to 20 in a metal. Where both functionals give a crystal no moments and a gap of over 0.15 eV, and r²SCAN shows that the coarser mesh displaces its structure, that is corrected in the same way."}, "values": {"volume_Å3_per_atom": 12.52, "density_g_per_cm3": 3.19, "formation_energy_eV_per_atom": -3.608, "band_gap_eV": 9.42, "least_direct_gap_eV": 9.73, "magnetic_order": "none"}, "structure": {"cell": {"a": 3.971}, "sites": [["K", "1a", 0, 0, 0], ["Mg", "1b", 0.5, 0.5, 0.5], ["F", "3c", 0, 0.5, 0.5]], "relaxed_in": "r²SCANh", "starting_structure": "a measured one from the Crystallography Open Database", "before_relaxation": {"space_group": "Pm-3m", "cell": {"a": 3.99}, "sites": [["K", "1a", 0, 0, 0], ["Mg", "1b", 0.5, 0.5, 0.5], ["F", "3c", 0, 0.5, 0.5]]}}, "measured": ["Measured at an unlisted temperature: a = 3.990 Å (Chakhmouradian et al., Physics and Chemistry of Minerals, 2001; COD 9006966). The relaxed volume is 1.4% smaller."], "notes_on_the_results": {"notes": ["Relaxed KMgF₃: space group Pm-3m, 5 atoms in the primitive cell, 12.52 Å³ per atom, 3.19 g/cm³", "Neighbours: K has 12 F at 2.81 Å [KF₁₂ cuboctahedron]. Mg has 6 F at 1.99 Å [MgF₆ octahedron]. F has 2 Mg at 1.99 Å (180° apart) and 4 K at 2.81 Å. The shortest K–Mg distance is 3.44 Å, K–K 3.97 Å and Mg–Mg 3.97 Å.", "Formation energy: −3.608 eV per atom, from bcc K (space group Im-3m), hcp Mg (space group P6_3/mmc) and F₂ molecules.", "Magnetism: no moments.", "r²SCAN had relaxed the crystal to 12.62 Å³ per atom.", "Band gap (r²SCANh): 9.42 eV, indirect, from R to Γ. The least direct gap is 9.73 eV, at Γ. On this structure r²SCAN's gap is 8.36 eV, and its least direct gap is 8.67 eV."]}, "run_times": {"this_calculation": ["r²SCAN single point, 4 runs (5 atoms): from 1 s (686 k-points) to 3 s (128 k-points, spin-polarised) on 4 vCPUs, summing to 7 s.", "r²SCAN relaxation (5 atoms, 128 k-points, 4 steps): 3 s on 4 vCPUs (Intel Xeon).", "r²SCANh relaxation (5 atoms, 54 k-points, 4 steps): 8 s on 16 vCPUs (AMD EPYC).", "r²SCAN single point with band energies, 2 runs (5 atoms, 128 k-points): 1 s (bands at 4 k-points) and 2 s (bands at 44 k-points) on 4 vCPUs (AMD EPYC).", "r²SCANh single point with band energies (5 atoms, 5×5×5 k-mesh, bands at 1 k-point): 6 s on 16 vCPUs (AMD EPYC).", "Together these used 4.6 vCPU-minutes."]}}